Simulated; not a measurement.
{"formula": "Ca2AgF6", "space_group": "P-1", "property": "orbital make-up of the electronic states", "method": {"name": "r²SCAN, with Löwdin's projections of the states", "program": "our DFT code", "known_error": "In our tests on 61 crystals, our DFT code and VASP agreed within 0.05 eV on a centre and 1 point on a share nine times in ten, but another choice of orbitals often changes a share by 10 to 60% of itself, and typically moves a centre by 0.1 eV, or by 0.3 for an early metal's d and 0.7 for a metal's p."}, "notes": ["Our DFT code projects the states on free atoms' orbitals, made orthogonal by Löwdin's method, and our own script averages over energy, so counts and shares are approximate.", "A shell's centre is the mean energy of the middle 80% of its filled states, over all its element's atoms, and its marks are the means around their 10% and 90% points. Its count includes its share of the bonds, so a formally empty shell has one too.", "What a shell has below the lowest energy that is counted, as in the 2s bands of N, O and F, is left out, so its count can be short.", "Energies are from the valence-band top, and states are counted down to −12 eV. A shell may have gaps between its marks, so its centre is a mean and needn't be a level. Weight in a distant band can pull a mark far out, and the centre too.", "The shares of the highest filled and the lowest empty state are means over any states that are degenerate with them. Those within 0.3 eV can differ, since a flatter band nearby can outweigh that state.", "The rest of the states lies in shells that aren't named, such as most elements' outer s, or in no orbital, as between the atoms. Most metals' empty p shells aren't projected on, so their neighbours' counts and shares take in part of that weight.", "The empty d shell of Ca is projected on for the shares, and not for the counts.", "The d shell of Ca is wide enough to take in part of the neighbours' states, so its weight in the filled states can be too high.", "The remaining notes are on the crystal's structure and ground state.", "r²SCAN can choose the wrong magnetic order, or give one to a crystal that really has none."], "caution": "The crystal's structure or ground state is in some doubt; see the notes after the results.", "structure": {"cell": {"a": 3.901, "b": 5.453, "c": 6.442, "alpha": 108.82, "beta": 106.23, "gamma": 94.37}, "sites": [["Ag", "1a", 0, 0, 0], ["Ca", "2i", 0.3256, 0.3341, 0.6652], ["F", "2i", 0.1615, 0.4628, 0.3456], ["F", "2i", 0.1889, 0.9513, 0.3291], ["F", "2i", 0.4539, 0.2563, 0.0134]], "relaxed_in": "r²SCAN", "starting_structure": "a calculated one from the Alexandria database"}, "values": {"filled_shells": {"Ag 4d": {"electrons_per_atom": 9.3, "centre_eV": -2.11, "lower_mark_eV": -4.5, "upper_mark_eV": -0.4}, "F 2p": {"electrons_per_atom": 5.7, "centre_eV": -2.62, "lower_mark_eV": -4.1, "upper_mark_eV": -1.3}}, "shares_within_0.3_eV_of_the_valence_band_top_percent": {"Ag 4d": 49, "F 2p": 48, "Ca 3d": 1, "the rest": 2}, "shares_within_0.3_eV_of_the_conduction_band_bottom_percent": {"Ag 4d": 59, "F 2p": 37, "Ca 3d": 1, "the rest": 2}, "shares_of_the_highest_filled_state_percent": {"Ag 4d": 53, "F 2p": 44, "the rest": 3}, "shares_of_the_lowest_empty_state_percent": {"Ag 4d": 61, "F 2p": 35, "Ca 3d": 1, "the rest": 3}, "other_spins_edge_below_the_valence_band_top_eV": 0.06, "other_spins_edge_above_the_conduction_band_bottom_eV": 4.18, "top_and_bottom_have_opposite_spins": false}, "ground_state": {"method": "r²SCAN", "program": "our DFT code", "energy_above_hull_meV_per_atom": 39, "magnetic_order": "ferromagnetic"}, "notes_on_the_results": {"notes": ["The remaining notes are on the crystal's structure and ground state.", "The crystal's relaxation began in space group Immm with 9 atoms in the primitive cell, and didn't keep that symmetry.", "Without a U, the gap in r²SCAN of a compound with moments on an open d shell can be several times too narrow."]}, "run_times": {"this_property": ["Our DFT code, r²SCAN single point with density of states, 2 runs (36 atoms, 48 k-points, 378-point k-mesh for the density of states, spin-polarised): 8.7 to 8.8 min each on 16 vCPUs (AMD EPYC).", "Of these, the runs added for the analysis of the shells (methods run: r²SCAN) used 2.3 vCPU-hours.", "Of these, the runs added for the analysis of the band edges (methods run: r²SCAN) used 2.3 vCPU-hours.", "A calculation may also rest on runs that weren't added for it."]}}